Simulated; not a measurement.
{"formula": "YCu2", "space_group": "Imma", "property": "relaxed structure and ground state", "method": {"name": "vdW-DF3-opt2", "program": "VASP 6.6.1", "in_general": "The crystal is relaxed with density functional theory in VASP, a plane-wave PAW code, using vdW-DF3-opt2, a nonlocal van der Waals functional, with spin. DFT starts from a learned potential's guess (PET-MAD or PET-OMat) where that lies near the starting structure, and from the starting structure too where the guess goes far. A few collinear magnetic orders are tried wherever a moment survives, and the relaxation keeps the starting symmetry unless such an order lowers it. All this is at 0 K, for perfectly ordered crystals, without zero-point energy, spin–orbit coupling or a Hubbard U. VASP gives the energies, forces and stresses, and our own optimiser moves the atoms and the cell, with the stress corrected for the finite cutoff."}, "structure": {"cell": {"a": 4.256, "b": 6.778, "c": 7.305}, "sites": [["Y", "4e", 0, 0.25, 0.0435], ["Cu", "8h", 0, 0.0504, 0.6646]], "relaxed_in": "vdW-DF3-opt2", "starting_structure": "a measured one from the Crystallography Open Database", "before_relaxation": {"space_group": "Imma", "cell": {"a": 4.308, "b": 6.891, "c": 7.303}, "sites": [["Y", "4e", 0, 0.25, 0.046], ["Cu", "8h", 0, 0.052, 0.662]]}}, "values": {"volume_Å3_per_atom": 17.56, "density_g_per_cm3": 6.81, "formation_energy_eV_per_atom": -0.302, "band_gap_eV": 0.0, "magnetic_order": "none"}, "measured": ["Measured at an unlisted temperature: a = 4.308 Å, b = 6.891 Å and c = 7.303 Å (Kejriwal and Ryba, Acta Crystallographica 16, 853, 1963; COD 2310298). The relaxed volume is 2.8% smaller. In the measured cell, the relaxed fractional coordinates put every atom within 0.03 Å of its measured place."], "notes_on_the_results": {"notes": ["Relaxed YCu₂: space group Imma, 6 atoms in the primitive cell, 17.56 Å³ per atom, 6.81 g/cm³", "Neighbours: Y has 12 Cu at 2.94 to 3.08 Å and 4 Y (2 at 3.45 and 2 at 3.69 Å). Cu has 4 Cu (2 at 2.47, 1 at 2.50 and 1 at 2.71 Å) and 6 Y at 2.94 to 3.08 Å.", "Formation energy: −0.302 eV per atom, from hcp Y (space group P6_3/mmc) and fcc Cu (space group Fm-3m).", "Magnetism: no moments. No lower state came from starting with parallel spins.", "Band gap (vdW-DF3-opt2): none, so it is a metal. The density of states at the Fermi level, averaged over about 0.1 eV, is 0.59 per eV per atom."]}, "run_times": {"this_calculation": ["VASP, vdW-DF3-opt2 single point, 4 runs (6 atoms): from 37 s (45 k-points, spin-polarised, light settings) to 2.3 min (500 k-points) on 16 vCPUs, summing to 6.0 min.", "The learned potential PET-OMat, finite-difference Hessian to precondition DFT's relaxation, 2 runs (6 atoms): 8 s each on 4 vCPUs.", "VASP, vdW-DF3-opt2 relaxation, 2 runs (6 atoms): 6.5 min (180 k-points, 9 steps) and 9.7 min (500 k-points, 5 steps) on 16 vCPUs (AMD EPYC).", "VASP, vdW-DF3-opt2 single point with band energies (6 atoms, 500 k-points, bands at 228 k-points): 2.0 min on 16 vCPUs (Intel Xeon).", "Together these used 6.5 vCPU-hours."]}}